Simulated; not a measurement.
{"material": "amorphous Ge₀.₉Tb₀.₁O₁.₉₅ on GaN", "family": "amorphous insulators on GaN and silicon carbide", "design": {"channel": "GaN", "host": "Ge", "guest": "Tb", "share": 0.1, "nitrogen": 0}, "what": "one cell of amorphous Ge₀.₉Tb₀.₁O₁.₉₅", "formula": "Tb4Ge34O74", "method": "Quenched from the melt with the learned potential PET-MAD, which also gave the vibrations, and relaxed with its cell in r²SCAN (our DFT code). The gap with vibrations is from one snapshot, so its difference from the gap at rest is noisy. A gap is at Γ. It passes over one filled level for every 20 anions, and up to as many empty ones that are spread over fewer than ten atoms. The optical permittivity is from r²SCAN in VASP.", "check_against_measurements": {"summary": "Barriers for holes were compared with 18 photoemission values from three groups, mostly of simple oxides on GaN. A change of insulator within one group's values was 0.63 eV off, against 1.03 eV for predicting no change, but among the metal oxides alone it was hardly better than predicting no change. Barriers for electrons failed the same check (1.6 eV off, no better than no change), and oxynitrides, the interface's own dipole and the other properties are unchecked.", "properties": {"barrier for holes": {"bar": "missed, with an error in a change of 0.63 eV, where 0.5 was allowed and predicting no change gives 1.03", "least_change_taken_as_resolved": "0.65 eV"}}, "failed": {"barrier for electrons": "an error in a change of 1.63 eV, against a bar of 0.50 and 1.60 for predicting no change"}}, "known_limit": "Against 12 measured cases on GaN and SiC, ten of this method's conduction edges were within about 0.8 eV, as often high as low. MgO's was about 3 eV too low, and that of an oxide of Al and Ti 1.5 eV too high. So a change in the barrier for electrons between insulators was no better than predicting none. Where our DFT code holds a lanthanide's 4f shell in the core, it uses pslibrary's PAW files with an added f projector. That projector was set by agreement with VASP, so a repeat in VASP isn't wholly independent.", "caveats": ["The learned potential treated Tb as Y. DFT has Tb with its 4f shell in the core, so the edges leave out any 4f levels.", "By our own rule, a cell is partly crystallised if its cations' strongest Bragg peak is over half a perfect crystal's. Glassy ones have 0.15 to 0.4 of it, and some lie between.", "The hybrid's gaps of these glasses can miss those of real films by about 2 eV either way. Silica's is 9.9 eV against a measured 8.9 (Afanas'ev and Stesmans, 2000), and MgO's barriers on GaN are 2.3 eV for holes and 0.1 for electrons, against a measured 1.2 and 2.8 (Supardan and colleagues, 2019)."], "quench_ps": 14.1, "partly_crystallised": false, "density_g_cm3": 3.792, "optical_permittivity_zz": 2.495, "gap_ev": {"r2scan": 3.435, "hse06": 4.594, "dielectric_dependent_pbe0": 6.918, "dielectric_dependent_pbe0_with_vibrations": 6.526}, "cations": {"Ge": {"anions_around": 4.029, "median_bond_angstrom": 1.748}, "Tb": {"anions_around": 6.25, "median_bond_angstrom": 2.349}}, "largest_force_left_ev_angstrom": 0.035, "structure_from_learned_potential": {"lattice_angstrom": [[12.402, 0.0, 0.0], [0.0, 12.402, 0.0], [0.0, 0.0, 12.402]], "sites_fractional": [["Ge", 0.924, 0.7613, 0.9543], ["O", 0.1625, 0.7282, 0.6992], ["Tb", 0.3661, 0.6589, 0.1827], ["O", 0.2624, 0.4991, 0.1287], ["O", 0.0369, 0.4232, 0.4967], ["Ge", 0.5274, 0.7958, 0.3614], ["Ge", 0.5366, 0.4439, 0.2149], ["O", 0.4255, 0.5422, 0.0079], ["O", 0.2309, 0.3417, 0.4485], ["O", 0.9831, 0.4251, 0.9925], ["O", 0.9667, 0.2347, 0.8825], ["Ge", 0.7979, 0.0731, 0.2956], ["Tb", 0.7334, 0.586, 0.2929], ["O", 0.8053, 0.8915, 0.6547], ["O", 0.4332, 0.1332, 0.0623], ["O", 0.884, 0.0557, 0.5245], ["O", 0.4349, 0.7527, 0.0591], ["Tb", 0.8082, 0.3341, 0.2313], ["O", 0.434, 0.918, 0.6929], ["Ge", 0.8908, 0.3416, 0.9312], ["O", 0.4282, 0.9435, 0.9182], ["O", 0.1635, 0.9467, 0.0973], ["Ge", 0.4646, 0.887, 0.0451], ["Ge", 0.5701, 0.5554, 0.9959], ["O", 0.8849, 0.829, 0.4584], ["O", 0.9432, 0.7103, 0.6441], ["O", 0.0528, 0.1975, 0.5381], ["O", 0.4298, 0.2091, 0.8549], ["O", 0.4977, 0.1371, 0.2676], ["O", 0.6007, 0.4451, 0.9138], ["Ge", 0.9064, 0.9879, 0.6468], ["Ge", 0.9301, 0.099, 0.878], ["O", 0.5874, 0.0586, 0.7869], ["O", 0.067, 0.1489, 0.1111], ["O", 0.852, 0.5102, 0.5882], ["Ge", 0.8971, 0.4253, 0.4879], ["Ge", 0.9233, 0.1831, 0.4829], ["O", 0.858, 0.7089, 0.2679], ["Ge", 0.5678, 0.183, 0.8484], ["O", 0.1744, 0.5299, 0.3327], ["O", 0.0317, 0.9227, 0.6634], ["O", 0.9833, 0.8036, 0.0749], ["Ge", 0.1436, 0.4791, 0.2049], ["Ge", 0.5141, 0.9391, 0.8056], ["O", 0.0512, 0.5681, 0.1479], ["O", 0.61, 0.8884, 0.0391], ["Ge", 0.5614, 0.0534, 0.3612], ["Ge", 0.2222, 0.6844, 0.578], ["Ge", 0.6651, 0.8021, 0.9405], ["Ge", 0.1638, 0.4667, 0.4596], ["O", 0.8426, 0.9469, 0.2645], ["Ge", 0.7478, 0.159, 0.0372], ["O", 0.2961, 0.3265, 0.984], ["O", 0.6734, 0.5302, 0.451], ["Ge", 0.4185, 0.8361, 0.5814], ["Ge", 0.6755, 0.4111, 0.7988], ["Ge", 0.097, 0.8313, 0.1483], ["O", 0.643, 0.663, 0.947], ["Ge", 0.9041, 0.8272, 0.3183], ["O", 0.6509, 0.4994, 0.6931], ["O", 0.8309, 0.4906, 0.1509], ["O", 0.8268, 0.0665, 0.9699], ["O", 0.4875, 0.0708, 0.4816], ["O", 0.6249, 0.1811, 0.9795], ["O", 0.2187, 0.5433, 0.5621], ["O", 0.3593, 0.7116, 0.603], ["O", 0.0439, 0.8592, 0.2819], ["O", 0.8858, 0.0828, 0.7474], ["O", 0.6113, 0.7068, 0.3023], ["O", 0.7212, 0.696, 0.5929], ["O", 0.2677, 0.1375, 0.5251], ["O", 0.0153, 0.7885, 0.8524], ["O", 0.2337, 0.1148, 0.9452], ["O", 0.5329, 0.8179, 0.503], ["Ge", 0.7161, 0.5541, 0.5782], ["O", 0.391, 0.7684, 0.3257], ["O", 0.4651, 0.3546, 0.1289], ["Tb", 0.2348, 0.8473, 0.3495], ["O", 0.4411, 0.5251, 0.2709], ["O", 0.8134, 0.2877, 0.042], ["O", 0.8134, 0.4046, 0.8336], ["O", 0.5657, 0.9238, 0.3103], ["O", 0.8648, 0.4462, 0.3539], ["O", 0.8509, 0.2944, 0.5248], ["O", 0.0367, 0.0187, 0.9197], ["O", 0.8969, 0.6256, 0.9742], ["O", 0.2059, 0.7536, 0.191], ["O", 0.8898, 0.1771, 0.3392], ["O", 0.0986, 0.3455, 0.2082], ["O", 0.3131, 0.0246, 0.3241], ["Ge", 0.1462, 0.2113, 0.2105], ["Ge", 0.1289, 0.0586, 0.0186], ["O", 0.2803, 0.1891, 0.1803], ["O", 0.1212, 0.1632, 0.3399], ["O", 0.6936, 0.0934, 0.3871], ["O", 0.3217, 0.9151, 0.5059], ["Ge", 0.3634, 0.4226, 0.0587], ["O", 0.634, 0.2789, 0.7693], ["Ge", 0.3868, 0.0875, 0.1925], ["Ge", 0.9364, 0.5337, 0.0724], ["Ge", 0.8343, 0.7747, 0.58], ["Ge", 0.3509, 0.0475, 0.4593], ["O", 0.6514, 0.3874, 0.2699], ["O", 0.6111, 0.5395, 0.1301], ["O", 0.1689, 0.7467, 0.4672], ["O", 0.608, 0.8352, 0.8157], ["Ge", 0.0374, 0.7883, 0.7133], ["O", 0.3967, 0.9495, 0.1523], ["O", 0.8033, 0.8282, 0.9332], ["Ge", 0.3489, 0.1932, 0.9703], ["Ge", 0.1695, 0.2163, 0.4628], ["O", 0.751, 0.1461, 0.1793]]}, "structure_after_r2scan": {"lattice_angstrom": [[12.465, 0.011, 0.125], [0.011, 12.45, 0.312], [0.125, 0.312, 12.113]], "sites_fractional": [["Ge", 0.9265, 0.7665, 0.9557], ["O", 0.1605, 0.7136, 0.7025], ["Tb", 0.3658, 0.6561, 0.1866], ["O", 0.2623, 0.4992, 0.1271], ["O", 0.0317, 0.4283, 0.5044], ["Ge", 0.5265, 0.7963, 0.3546], ["Ge", 0.5306, 0.4379, 0.2274], ["O", 0.4288, 0.5492, 0.01], ["O", 0.2243, 0.3373, 0.451], ["O", 0.9824, 0.4222, 0.9867], ["O", 0.9578, 0.2428, 0.8629], ["Ge", 0.8002, 0.0721, 0.3027], ["Tb", 0.7308, 0.5907, 0.2843], ["O", 0.8081, 0.885, 0.6622], ["O", 0.4321, 0.1401, 0.0576], ["O", 0.8862, 0.0497, 0.5177], ["O", 0.4382, 0.7572, 0.0607], ["Tb", 0.7999, 0.3324, 0.232], ["O", 0.4371, 0.9119, 0.6901], ["Ge", 0.8883, 0.3463, 0.9229], ["O", 0.4321, 0.9513, 0.916], ["O", 0.164, 0.9506, 0.0957], ["Ge", 0.4665, 0.8918, 0.047], ["Ge", 0.5726, 0.5576, 0.9996], ["O", 0.8985, 0.824, 0.4678], ["O", 0.939, 0.7018, 0.6641], ["O", 0.0479, 0.1956, 0.5452], ["O", 0.4354, 0.2163, 0.8452], ["O", 0.4983, 0.1388, 0.2651], ["O", 0.6001, 0.4468, 0.9204], ["Ge", 0.9103, 0.9793, 0.6441], ["Ge", 0.9327, 0.1048, 0.8704], ["O", 0.5859, 0.0642, 0.773], ["O", 0.0681, 0.1523, 0.111], ["O", 0.8416, 0.5071, 0.586], ["Ge", 0.8932, 0.4233, 0.4889], ["Ge", 0.9216, 0.1823, 0.4856], ["O", 0.8559, 0.7129, 0.2762], ["Ge", 0.5708, 0.1812, 0.8448], ["O", 0.1711, 0.5284, 0.3316], ["O", 0.0354, 0.9134, 0.6504], ["O", 0.9819, 0.8055, 0.0788], ["Ge", 0.1423, 0.4772, 0.204], ["Ge", 0.5172, 0.9423, 0.7998], ["O", 0.0493, 0.5637, 0.142], ["O", 0.6115, 0.8915, 0.04], ["Ge", 0.5614, 0.0525, 0.3615], ["Ge", 0.2255, 0.6746, 0.5803], ["Ge", 0.6676, 0.8058, 0.9431], ["Ge", 0.1609, 0.4631, 0.4638], ["O", 0.8486, 0.9492, 0.271], ["Ge", 0.7488, 0.1568, 0.0357], ["O", 0.3044, 0.3381, 0.9744], ["O", 0.6645, 0.5385, 0.4463], ["Ge", 0.4189, 0.8278, 0.5827], ["Ge", 0.6739, 0.4157, 0.8017], ["Ge", 0.0984, 0.8314, 0.1457], ["O", 0.6499, 0.6658, 0.9524], ["Ge", 0.9086, 0.8266, 0.3238], ["O", 0.6382, 0.5023, 0.6922], ["O", 0.8272, 0.4903, 0.1436], ["O", 0.8316, 0.0693, 0.9684], ["O", 0.485, 0.064, 0.4848], ["O", 0.6245, 0.1649, 0.979], ["O", 0.2216, 0.5345, 0.5643], ["O", 0.3597, 0.7034, 0.6113], ["O", 0.0467, 0.8564, 0.2829], ["O", 0.8943, 0.0778, 0.7392], ["O", 0.6048, 0.7105, 0.2857], ["O", 0.7206, 0.6961, 0.5916], ["O", 0.2641, 0.1298, 0.5314], ["O", 0.0221, 0.8016, 0.8552], ["O", 0.2346, 0.1288, 0.939], ["O", 0.5318, 0.8092, 0.4999], ["Ge", 0.7087, 0.5564, 0.5746], ["O", 0.3906, 0.7691, 0.3242], ["O", 0.4611, 0.3561, 0.136], ["Tb", 0.2366, 0.8516, 0.3441], ["O", 0.4355, 0.5179, 0.2833], ["O", 0.8072, 0.2883, 0.035], ["O", 0.8113, 0.423, 0.8311], ["O", 0.568, 0.9268, 0.3069], ["O", 0.8605, 0.4442, 0.352], ["O", 0.8492, 0.2907, 0.5304], ["O", 0.0425, 0.0308, 0.9153], ["O", 0.9042, 0.6294, 0.9667], ["O", 0.2073, 0.753, 0.1872], ["O", 0.8873, 0.1804, 0.3392], ["O", 0.0971, 0.3444, 0.2113], ["O", 0.3134, 0.0288, 0.3259], ["Ge", 0.1457, 0.2111, 0.2111], ["Ge", 0.1313, 0.067, 0.016], ["O", 0.2795, 0.1928, 0.178], ["O", 0.1194, 0.1583, 0.345], ["O", 0.6919, 0.0889, 0.3933], ["O", 0.3205, 0.9081, 0.5081], ["Ge", 0.3655, 0.4265, 0.0583], ["O", 0.647, 0.2816, 0.7746], ["Ge", 0.3873, 0.0913, 0.1921], ["Ge", 0.9378, 0.5299, 0.0651], ["Ge", 0.837, 0.7687, 0.5901], ["Ge", 0.3492, 0.0436, 0.4645], ["O", 0.6433, 0.3755, 0.2801], ["O", 0.608, 0.5351, 0.1377], ["O", 0.1747, 0.7406, 0.466], ["O", 0.612, 0.8398, 0.8147], ["Ge", 0.0405, 0.7817, 0.7143], ["O", 0.3962, 0.9534, 0.1539], ["O", 0.8053, 0.8323, 0.9365], ["Ge", 0.3503, 0.2034, 0.9626], ["Ge", 0.1664, 0.2106, 0.4681], ["O", 0.7513, 0.143, 0.1811]]}, "run_times": ["r²SCAN and HSE06 on the channel's crystal in our DFT code (4 atoms): 11 s on 16 vCPUs (Intel Xeon).", "melt, quench and vibrations of the glass with PET-MAD, 6 runs (112 atoms): 1,590 to 2,418 s each on 4 vCPUs (AMD EPYC, Intel Xeon).", "r²SCAN relaxation of the glass in our DFT code, 6 runs (112 atoms): 194 to 438 s each on 16 vCPUs (AMD EPYC, Intel Xeon).", "levels of the glass in our DFT code, once with HSE06 and twice with dielectric-dependent PBE0, 6 runs (112 atoms): 429 to 1,255 s each on 16 vCPUs (AMD EPYC, Intel Xeon).", "melt and quench of the insulator on the channel with PET-MAD, 10 runs (295 atoms): 761 to 1,491 s each on 16 vCPUs (AMD EPYC, Intel Xeon).", "r²SCAN relaxation of the stack in our DFT code, 10 runs (385 atoms): 508 to 1,031 s each on 16 vCPUs (AMD EPYC, Intel Xeon)."]}